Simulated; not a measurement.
{"formula": "K2Mn2C12O12·2H2O", "space_group": "P2_1/c", "property": "pair of antisites", "of": {"defect": "K and Mn on each other's sites", "charge": 0}, "method": {"name": "r²SCAN+rVV10 supercell, relaxed in a fixed cell", "program": "dft", "known_error": "It wasn't checked against measurement; in our tests larger cells changed it by up to 0.52 eV, and may change it by more where the two atoms aren't neighbours or leave their sites."}, "notes": ["Only the neutral defect was calculated, though in a crystal with a gap a charged one may cost less.", "The remaining notes are on the crystal's structure and ground state.", "Without a U, the gap in r²SCAN+rVV10 of a compound with moments on an open d shell can be several times too narrow.", "r²SCAN+rVV10 can choose the wrong magnetic order, or give one to a crystal that really has none."], "values": {"energy_to_exchange_two_nearby_atoms_eV": null}, "structure": {"cell": {"a": 8.354, "b": 10.812, "c": 9.303, "beta": 118.49}, "sites": [["K", "4e", 0.1153, 0.1746, 0.1238], ["Mn", "4e", 0.4161, 0.5967, 0.6825], ["H", "4e", 0.3724, 0.1132, 0.4796], ["H", "4e", 0.4154, 0.2522, 0.524], ["C", "4e", 0.0529, 0.5618, 0.9], ["C", "4e", 0.1162, 0.6167, 0.7872], ["C", "4e", 0.1212, 0.0108, 0.6685], ["C", "4e", 0.173, 0.5536, 0.0674], ["C", "4e", 0.2441, 0.0314, 0.8487], ["C", "4e", 0.3443, 0.6286, 0.1325], ["O", "4e", 0.0355, 0.7067, 0.7002], ["O", "4e", 0.2051, 0.522, 0.4479], ["O", "4e", 0.2473, 0.5557, 0.7873], ["O", "4e", 0.3242, 0.7346, 0.0702], ["O", "4e", 0.3733, 0.1074, 0.8873], ["O", "4e", 0.3879, 0.1744, 0.5615], ["O", "4e", 0.4938, 0.587, 0.2417]], "relaxed_in": "r²SCAN+rVV10", "starting_structure": "a measured one from the Crystallography Open Database"}, "ground_state": {"method": "r²SCAN+rVV10", "program": "dft", "energy_above_hull_meV_per_atom": 127, "magnetic_order": "antiferromagnetic"}, "notes_on_the_results": {"notes": ["Its energy isn't settled. Of the 60 atoms over 5.2 Å away, it moves 1 by more than the 0.5 Å that is allowed. The largest such move is O's 0.64 Å, so the supercell may be too small for it, or the crystal unstable. In a supercell of 136 atoms that repeats every 9.3 Å, the calculation gave 1.96 eV for the exchange of K–Mn (4.06 Å). A lone swap's energy in this crystal may be very different, so nothing here counts as a value. A learned potential (PET-OMat) finds the crystal itself ready to distort, which may be its own error, so DFT started from the undistorted crystal. Other minima weren't looked for, and one may be lower."]}, "run_times": {"this_property": ["The learned potential PET-OMat, relaxations of a supercell with an antisite pair (136 atoms, 3 defect positions): 3.6 min on 16 vCPUs (AMD EPYC).", "r²SCAN+rVV10 relaxation in a fixed cell, 4 runs (136 atoms, 4 k-points, spin-polarised): from 1.9 min (10 steps) to 2.8 min (16 steps) on 16 vCPUs (AMD EPYC), summing to 9.8 min.", "r²SCAN+rVV10 single point, 6 runs (spin-polarised): from 17 s (68 atoms, 8 k-points) to 74 s (136 atoms, 12 k-points) on 16 vCPUs (AMD EPYC), summing to 4.0 min.", "Together these used 4.7 vCPU-hours.", "Its runs, timed or not, include those on the perfect crystal."]}}